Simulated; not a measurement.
{"formula": "La3MoO7", "space_group": "Pmn2_1", "property": "lattice thermal conductivity", "of": {"temperature_K": 300}, "method": {"name": "harmonic phonons by finite displacements in r²SCAN+U", "program": "Our DFT code for the forces and phonopy 4.13 for the interpolation, with our own scripts for the force constants and sums", "known_error": "In our tests of r²SCAN, 11 of 136 crystals with a measured structure had an imaginary mode, and in 7 crystals whose lowest mode was at 20i to 73i cm⁻¹, VASP's lay within 9 cm⁻¹ of it."}, "notes": ["Wavevectors q are in the reciprocal axes of the conventional cell.", "The remaining notes are on the crystal's structure and ground state.", "The gap in r²SCAN+U may be too narrow, but a U on Mo or W can also open a gap in a crystal that is really a metal.", "r²SCAN+U can choose the wrong magnetic order, or give one to a crystal that really has none.", "A U can give moments to a compound with one d electron that really has none, as it does the metal SrVO₃, and VO₂, whose ions really pair.", "With a U, an order of the d orbitals can distort a crystal far more than it really does."], "caution": "Some of these results are doubtful; see the notes after them.", "values": {"conductivity_W_per_m_K": null}, "structure": {"cell": {"a": 11.149, "b": 7.716, "c": 7.625}, "sites": [["La", "2a", 0, 0.2414, 0], ["La", "2a", 0, 0.7419, 0.0624], ["La", "4b", 0.2216, 0.499, 0.73], ["La", "4b", 0.2244, 0.9982, 0.3407], ["Mo", "2a", 0, 0.2534, 0.5319], ["Mo", "2a", 0, 0.7527, 0.5366], ["O", "2a", 0, 0.0043, 0.4631], ["O", "2a", 0, 0.5037, 0.6081], ["O", "4b", 0.12, 0.7139, 0.344], ["O", "4b", 0.1214, 0.2148, 0.7324], ["O", "4b", 0.1259, 0.7906, 0.7065], ["O", "4b", 0.1311, 0.4956, 0.0109], ["O", "4b", 0.1316, 0.9974, 0.0641], ["O", "4b", 0.1336, 0.2922, 0.3842]], "relaxed_in": "r²SCAN+U (U = 2.7 eV on Mo)", "starting_structure": "a calculated one from the Materials Project"}, "ground_state": {"method": "r²SCAN+U", "program": "our DFT code", "energy_above_hull_meV_per_atom": 6, "magnetic_order": "ferromagnetic", "kind_of_order_is_decided_in_this_method": false}, "notes_on_the_results": {"notes": ["No conductivity was calculated, since the Boltzmann equation needs every phonon to be real.", "There are imaginary modes at 8 of the 8 wavevectors that were calculated. The lowest calculated mode is 437i cm⁻¹ at q = (0, 0, 1/2). It has 93% of its kinetic energy on O. O moves furthest. So the crystal, as calculated, would distort at 0 K.", "In a magnet with a gap, an imaginary mode of over half the spectrum's highest frequency may mean that the electrons' calculated state is itself unstable, or nearly so, to another order of charges or orbitals. Its size may then be far off, and it needn't show that the real crystal distorts.", "Its d or f orbitals are ordered, and how its modes split depends on which of their states the search found.", "The remaining notes are on the crystal's structure and ground state.", "The crystal's relaxation began in space group Pnma with 44 atoms in the primitive cell, and didn't keep that symmetry.", "The crystal lies 6 meV per atom above another structure of this formula, one from the Materials Project in space group P2_12_12_1.", "The magnetic order is undecided, since the lowest states are too close to rank with confidence.", "The gap depends on the order: in r²SCAN+U and on the same k-points, another state, with opposed spins and no net moment, has a gap that is 0.10 eV wider."]}, "run_times": {"this_property": ["Our DFT code, r²SCAN+U single point, 314 runs (spin-polarised): from 74 s (44 atoms, 32 k-points) to 13 min (88 atoms, 16 k-points) on 16 vCPUs, summing to 23 h.", "Our DFT code, PBEsol+U single point, 2 runs (44 atoms, 18 k-points, spin-polarised): 92 s to 2.6 min each on 4 vCPUs (AMD EPYC).", "Our DFT code, PBEsol+U search for the lowest filling of the orbitals (44 atoms, 4 k-points, spin-polarised, light settings): 18 min on 4 vCPUs (AMD EPYC).", "Our DFT code, PBEsol+U relaxation, 2 runs (44 atoms, spin-polarised): 98 s (72 k-points, 2 steps) and 2.0 min (18 k-points, 11 steps) on 16 vCPUs (AMD EPYC).", "Our DFT code, PBEsol+U single point with band energies, 2 runs (44 atoms, 72 k-points, spin-polarised): 85 s (bands at 4 k-points) and 3.2 min (bands at 54 k-points) on 16 vCPUs (AMD EPYC).", "Our DFT code, PBEsol+U DFPT permittivity and Born charges with their ground state (44 atoms, 36 k-points, 144-point k-mesh for the field's response in a reduced basis, spin-polarised): 14 min on 32 vCPUs (AMD EPYC).", "phonopy, phonon spectrum and thermal properties from given force constants (44 atoms): 12 s on 4 vCPUs (AMD EPYC).", "phonopy, phonon density of states from given force constants (44 atoms): 3 s on 4 vCPUs (AMD EPYC).", "Together these used 374 vCPU-hours."]}}